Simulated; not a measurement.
{"formula": "PtSe2Br2", "space_group": "C2/m", "property": "electric field gradients and quadrupole couplings", "method": {"name": "r²SCAN+rVV10", "program": "dft", "known_error": "In our tests on 74 crystals, 83 quadrupole couplings of various elements lay typically 10% from the measured ones, and within 25% four times in five, though small ones can be far off."}, "notes": ["The gradients are for atoms at rest. Vzz is the tensor's principal value of largest size. A coupling is the size of eQVzz/h, for the isotope's tabulated quadrupole moment Q (Stone, IAEA, INDC(NDS)-0833, 2021).", "Spin–orbit coupling is left out, which can move the gradients at and beside Pt. In our tests it moved some heavy elements' by next to nothing, and Bi's in Bi₂Se₃ by over half."], "caution": "The crystal's structure or ground state is in some doubt; see the notes after the results.", "values": {"sites": {"Pt": {"Vzz_1e21_V_per_m2": null}, "Se": {"Vzz_1e21_V_per_m2": 29.5, "asymmetry": 0.5}, "Br": {"Vzz_1e21_V_per_m2": 58.9, "asymmetry": 0.11, "Vzz_axis": "towards a neighbouring Pt", "isotope": "79Br", "quadrupole_coupling_size_MHz": 439, "highest_NQR_line_MHz": 220}}}, "structure": {"cell": {"a": 14.173, "b": 3.78, "c": 4.665, "beta": 98.9}, "sites": [["Pt", "2a", 0, 0, 0], ["Se", "4i", 0.4417, 0, 0.2846], ["Br", "4i", 0.1666, 0, 0.2578]], "relaxed_in": "r²SCAN+rVV10", "starting_structure": "a guess, made by putting other elements into another crystal's structure, and relaxing or resizing it with learned potentials"}, "ground_state": {"method": "r²SCAN+rVV10", "program": "dft", "energy_above_hull_meV_per_atom": 0, "magnetic_order": "none"}, "notes_on_the_results": {"notes": ["In 10²¹ V/m², Vzz comes out as +3.74 (asymmetry 0.79) at Pt. That isn't given as a value, since it's what is left of large parts that cancel, on which our codes have disagreed.", "By Löwdin's projections, Br's p orbital along the axis of Vzz holds 1.46 electrons, and the two across it 1.93 each on average. These counts move charge from anions to cations, so they compare only between sites with like neighbours, and to about 0.03 electron. In our tests such counts followed large changes of a gradient, but not always those of about 10%.", "The remaining notes are on the crystal's structure and ground state.", "In our tests on compounds of Rh, Ir, Pd, Pt or Au with oxygen or a halogen, so narrow a gap in r²SCAN+rVV10 was typically 45 to 65% narrower than HSE06's, which may itself be too wide."]}, "run_times": {"this_property": ["r²SCAN+rVV10 single point with electric field gradients (5 atoms, 288 k-points): 22 s on 4 vCPUs (Intel Xeon).", "r²SCAN+rVV10 single point (5 atoms, 288 k-points): 29 s on 4 vCPUs (Intel Xeon).", "Together these used 3.4 vCPU-minutes."]}}